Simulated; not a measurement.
{"formula": "Cu2ZnSiS4", "space_group": "Pc", "property": "point defect", "of": {"defect": "Si on Zn's site"}, "method": {"name": "HSE06 supercell at one k-point, with the atoms held where r²SCAN left them after a search in PBEsol, and corrected for its size", "program": "VASP 6.6.1, with our DFT code for the band gap and the permittivities, and pydefect 0.10.1 for the correction", "known_error": "This sort of defect wasn't checked systematically, but donors' levels deeper than 0.1 eV were 0.3 eV from measured ones on average, and anion vacancies' 0.5 eV."}, "notes": ["Charges from +2 to −4 were calculated, in a supercell of 64 atoms whose images lie 11.5 Å apart. There, at one mean-value k-point, away from Γ, VASP relaxed 28 defect structures with PBEsol, and then, with r²SCAN, the best at each charge that the defect held. A relaxation stops, often at its first step in the second functional, once it is predicted to gain under 4 meV more in the first or 8 meV in the second, and that gain is counted. One that runs out of steps may have up to 50 meV left. The size correction (after Kumagai and Oba) uses a static permittivity of 8.5 to 9.0 by axis.", "The remaining notes are on the crystal's structure and ground state.", "r²SCAN puts Cu's and Ag's filled d levels too high, so such a compound's gap is typically 0.6 to 1.1 eV too narrow, and can close."], "caution": "Some of these results are doubtful; see the notes after them.", "values": {"host_band_gap_eV": 3.05, "stable_charges": [2, 0, -2, -3], "further_charges_may_be_stable": true, "transition_levels": [{"charges": "+2/0", "above_valence_band_eV": 1.24, "below_conduction_band_eV": 1.81}, {"charges": "0/-2", "above_valence_band_eV": 2.57, "below_conduction_band_eV": 0.49}, {"charges": "-2/-3", "above_valence_band_eV": 2.8, "below_conduction_band_eV": 0.25}]}, "structure": {"cell": {"a": 6.112, "b": 6.368, "c": 9.575, "beta": 129.64}, "sites": [["Cu", "2a", 0, 0.1542, 0], ["Cu", "2a", 0.2458, 0.329, 0.7508], ["Zn", "2a", 0.747, 0.3254, 0.2467], ["Si", "2a", 0.5033, 0.1732, 0.499], ["S", "2a", 0.1566, 0.175, 0.5034], ["S", "2a", 0.3762, 0.3297, 0.2586], ["S", "2a", 0.6209, 0.1424, 0.9947], ["S", "2a", 0.8625, 0.3263, 0.7397]], "relaxed_in": "r²SCAN", "starting_structure": "a calculated one from the Materials Project"}, "ground_state": {"method": "r²SCAN", "program": "our DFT code", "energy_above_hull_meV_per_atom": 0, "magnetic_order": "none"}, "notes_on_the_results": {"notes": ["VASP then ran HSE06 on seven of the defect's structures and on the perfect cell, with the atoms held. Those are the states that were stable in r²SCAN or might become so, and the hybrid hasn't tested any other charge. The valence-band top is the perfect cell's highest level, moved by r²SCAN's step from its k-point to the true top, and the gap of 3.1 eV is HSE06's by our DFT code.", "As the Fermi level rises through the gap, the defect's charge goes from +2 to 0, then −2, then −3. (+2/0) lies 1.24 eV above the valence-band top and 1.81 eV below the conduction-band bottom. It takes more than one electron at once, but there the charge +1 lies 0.07 eV higher, so near that a negative U isn't shown. (0/−2) lies 2.57 eV above the valence-band top and 0.49 eV below the conduction-band bottom. It takes more than one electron at once (negative U), and there the charge −1 lies 0.22 eV higher. (−2/−3) lies 2.80 eV above the valence-band top and 0.25 eV below the conduction-band bottom.", "Counting from the valence-band top, the study from r²SCAN's energies, in the same gap, has (+2/0) at 1.26 eV; (0/−2) at 2.51 eV; (−2/−3) at 2.76 eV.", "At a charge of +2, it has 4 S at 2.17 to 2.21 Å, where Zn had 4 S at 2.33 Å. At a charge of 0, it has 3 S at 2.33 to 2.42 Å and 2 Cu at 2.50 to 2.65 Å, where Zn had 4 S at 2.33 Å (of which 1 S is now 3.83 Å away), and lies 1.6 Å off the site. At a charge of −2, it has 2 S at 2.22 to 2.50 Å, 1 Si at 2.30 Å and 1 Cu at 2.39 Å, where Zn had 4 S at 2.33 Å (of which 2 S are now 2.91 to 3.84 Å away), and lies 1.7 Å off the site. At a charge of −3, with one unpaired electron and 56% of the atoms' spin on one Si, one S and one Cu, it has 1 S at 2.10 Å, 1 Si at 2.22 Å and 2 Cu at 2.31 to 2.52 Å, where Zn had 4 S at 2.33 Å (of which 3 S are now 3.01 to 4.07 Å away), and lies 2.0 Å off the site, and one S atom has moved 1.2 Å off its site.", "That near the conduction-band bottom, and at so high a charge, (−2/−3) may not lie in the gap at all, given the error of the correction for the cell's size.", "At a charge of −3 it has moved so far that it is really an interstitial beside a vacancy. Only the nearest neighbours are listed, so longer bonds may be left out.", "HSE06 often makes so wide a gap too narrow, by a few tenths of an eV or, in the widest, by over 2 eV, so levels may lie further from one edge or both than is given, and one just inside the true gap may be missed."]}, "run_times": {"this_property": ["Our DFT code, r²SCAN single point (16 atoms, 36 k-points): 18 s on 4 vCPUs (Intel Xeon Platinum 8488C).", "Our DFT code, HSE06 single point with band energies (16 atoms, 36 k-points, bands at 3 k-points): 1.7 min on 16 vCPUs (AMD EPYC).", "Our DFT code, r²SCAN single point with band energies (16 atoms, 64 k-points, bands at 4 k-points): 24 s on 4 vCPUs (AMD EPYC).", "Our DFT code, r²SCAN DFPT Γ-point phonons, permittivity and Born charges with their ground state (16 atoms, 54 k-points, further k-points of its own for the field's response): 7.7 min on 4 vCPUs (Intel Xeon Platinum 8259CL).", "pydefect, finite-size charge corrections, 35 runs: 2 to 4 s each on 4 vCPUs, summing to 77 s.", "Its runs, timed or not, include those on the perfect crystal, and the semilocal search for the defect's structures."]}}